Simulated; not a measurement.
{"formula": "Sr2Zn(OH)6", "space_group": "P2_1/c", "property": "Seebeck coefficient against doping and temperature", "of": {"carriers": "holes"}, "method": {"name": "Boltzmann equation at a constant relaxation time, on HSE06's bands with spin–orbit coupling, as our own script fitted them to its levels and r²SCAN's", "program": "The DFT code and BoltzTraP2 26.3.1", "known_error": "In our only tests with gaps over 1 eV in r²SCAN, on three oxides and TiCoSb, whose gaps reach 2.2 eV, it fell short of all 14 measured coefficients, typically by a third. Our checks add no k-points between the lines that a note describes, so a value can occasionally be off by several times what they show, above all where many bands cross near an edge, as in a supercell."}, "notes": ["Each mass is that of one parabolic band with as many holes and the same conductivity or Seebeck coefficient.", "The values without an axis are for grains of all orientations side by side. In so low a symmetry the axes are the conductivity's principal ones, which are found anew at each doping and temperature.", "While one sign of carrier conducts, the coefficient depends on how the relaxation time changes with energy, and not on its length. The second set of values has scattering in proportion to the density of states, which in doped crystals missed measurements by more, nearly always falling short, and sometimes had the wrong sign.", "The highest power factor is sought among the dopings of 10¹⁷ to 10²¹ per cm³ that give the coefficient the carriers' own sign, and leave the Fermi level within 0.5 eV of the gap.", "Doping only moves the Fermi level in the static crystal's bands, which is crude at 10²¹ per cm³. Phonon drag and polarons are left out, and whether the crystal can be so doped or so heated isn't calculated.", "The remaining notes are on the crystal's structure and ground state.", "The gap in r²SCAN is typically 20 to 30% too narrow, by our tests."], "values": {"net_doping_per_cm3": [1e+18, 1e+19, 1e+20, 1e+21], "seebeck_coefficient_microvolt_per_K": {"300 K": [694, 496, 300, 126], "600 K": [766, 568, 370, 173], "900 K": [791, 593, 394, 193]}, "seebeck_coefficient_with_scattering_by_density_of_states_microvolt_per_K": {"300 K": [632, 434, 238, 66], "600 K": [714, 516, 318, 125], "900 K": [753, 555, 356, 158]}, "seebeck_coefficient_by_axis_microvolt_per_K": {"best conducting": {"300 K": [694, 496, 300, 123], "600 K": [762, 564, 366, 169], "900 K": [787, 589, 390, 189]}, "second": {"300 K": [697, 499, 304, 132], "600 K": [772, 574, 376, 180], "900 K": [795, 597, 398, 197]}, "third": {"300 K": [686, 488, 292, 118], "600 K": [763, 565, 367, 172], "900 K": [794, 595, 397, 198]}}, "conductivity_over_relaxation_time_1e18_per_ohm_m_s": {"300 K": [0.0058, 0.058, 0.57, 4.9], "600 K": [0.0038, 0.038, 0.38, 3.3], "900 K": [0.0026, 0.026, 0.26, 2.3]}, "conductivity_over_relaxation_time_by_axis_1e18_per_ohm_m_s": {"best conducting": {"300 K": [0.0089, 0.089, 0.88, 7.6], "600 K": [0.0058, 0.058, 0.57, 5.0], "900 K": [0.0039, 0.039, 0.39, 3.5]}, "second": {"300 K": [0.0059, 0.059, 0.58, 5.1], "600 K": [0.0041, 0.041, 0.4, 3.6], "900 K": [0.0029, 0.029, 0.29, 2.6]}, "third": {"300 K": [0.0025, 0.025, 0.24, 2.0], "600 K": [0.0016, 0.016, 0.15, 1.3], "900 K": [0.0011, 0.011, 0.11, 0.95]}}, "fermi_level_below_the_valence_band_top_eV": {"300 K": [-0.15, -0.09, -0.02, 0.06], "600 K": [-0.36, -0.24, -0.12, 0.01], "900 K": [-0.59, -0.41, -0.23, -0.04]}, "conductivity_mass_in_electron_masses": {"300 K": [4.9, 4.9, 5.0, 5.8], "600 K": [7.4, 7.4, 7.5, 8.5], "900 K": [11, 11, 11, 12]}, "seebeck_mass_in_electron_masses": {"300 K": [4.7, 4.7, 4.7, 4.8], "600 K": [4.1, 4.1, 4.1, 3.8], "900 K": [3.3, 3.3, 3.3, 3.0]}, "highest_power_factor_over_relaxation_time_1e10_W_per_m_K2_s": {"300 K": 8.1, "600 K": 10, "900 K": 8.8}, "doping_at_that_power_factor_per_cm3": {"300 K": 6e+20, "600 K": 8e+20, "900 K": 9e+20}, "seebeck_coefficient_at_that_power_factor_microvolt_per_K": {"300 K": 157, "600 K": 193, "900 K": 200}, "gap_of_these_bands_eV": 5.46}, "structure": {"cell": {"a": 5.716, "b": 6.184, "c": 9.849, "beta": 124.78}, "sites": [["Sr", "4e", 0.2812, 0.0753, 0.746], ["Zn", "2a", 0, 0, 0], ["O", "4e", 0.1415, 0.0314, 0.2473], ["O", "4e", 0.2172, 0.7191, 0.0484], ["O", "4e", 0.3878, 0.2107, 0.0556], ["H", "4e", 0.2906, 0.5755, 0.8093], ["H", "4e", 0.3029, 0.7177, 0.9874], ["H", "4e", 0.2868, 0.1818, 0.469]], "relaxed_in": "r²SCAN", "starting_structure": "a measured one from the Crystallography Open Database"}, "ground_state": {"method": "r²SCAN", "program": "dft", "energy_above_hull_meV_per_atom": 0, "magnetic_order": "none"}, "notes_on_the_results": {"notes": ["The bands are r²SCAN's, corrected by a fit to HSE06's own levels at 38 k-points. Near the edges the fit misses a point that is left out of it by about 1 meV, on average.", "The bands have a gap of 5.46 eV, against a gap of 4.18 eV in r²SCAN with spin–orbit coupling.", "Within 0.3 eV of their top, the valence bands have maxima at Γ (one valley) and at the zone-boundary point k = (0.5, 0.5, −0.5) (one valley, 0.13 eV lower). Here k is in the reciprocal axes of the conventional cell. Valleys with a barrier of under 15 meV between them count as one. Where two bands cross, the interpolation can make the crossing look like a valley.", "The sums count the calculated bands' states within 1.2 eV of the band edges, with BoltzTraP2's limit on the Fermi function's argument (fd._FD_XMAX) set to 60. For the second set, our script finds the mean squared velocity at each energy in bins of 0.005 meV, on up to eight randomly shifted k-meshes.", "BoltzTraP2 interpolated the bands from 844 k-points that symmetry leaves distinct, and misses further points near the edges by about 1 meV. The crystal's lattice planes lie up to 8.1 Å apart, so each k-point near a band edge was put on a line of 16 across the zone, at right angles to those planes. As a check, the sums were repeated with lines of half as many, and with a Fourier series that is smoother from one line to the next, each time with other random shifts. That changes the given tables of Seebeck coefficients and conductivities by 2% or less, with a coefficient's size taken as at least 86 μV/K and at most 500."]}, "run_times": {"this_property": ["r²SCAN+SOC single point with band energies, 5 runs (30 atoms, 36 k-points): from 19 s (bands at 8 k-points) to 45 s (bands at 62 k-points) on 16 vCPUs (Intel Xeon), summing to 2.7 min.", "Gaussian-process model of a hybrid's correction to the bands, 3 runs: 1 to 2 s each on 4 vCPUs (Intel Xeon), summing to 4 s.", "HSE06+SOC single point with band energies, 3 runs (30 atoms, 18 k-points, light settings): from 71 s (bands at 9 k-points) to 4.7 min (bands at 12 k-points) on 16 vCPUs, summing to 9.1 min.", "r²SCAN+SOC single point with band energies, 7 runs (30 atoms, 36 k-points, bands at 103 k-points): 95 s to 5.7 min each on 16 vCPUs (Intel Xeon), summing to 20 min.", "BoltzTraP2, band interpolation and Boltzmann transport, 3 runs (30 atoms, 12 bands): from 16 s to 27 s (both of those: 844 irreducible k-points) on 4 vCPUs (AMD EPYC), summing to 60 s.", "BoltzTraP2, band interpolation and search for valleys (30 atoms, 12 bands, 129 irreducible k-points): 4 s on 4 vCPUs (AMD EPYC).", "Together these used 8.5 vCPU-hours."]}}